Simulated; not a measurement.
{"formula": "Cd2TeSe", "space_group": "P-4m2", "property": "point defect", "of": {"defect": "V on Cd's site"}, "method": {"name": "r²SCAN+rVV10 supercell at one k-point, searched from several starting structures in PBEsol, corrected for its size, and set against HSE06's band edges", "program": "VASP 6.6.1, with our DFT code for the band edges and the permittivity, and pydefect 0.10.1 for the correction", "known_error": "Twenty-nine levels of Ti to Cu, nearly all in tetrahedral semiconductors, were 0.2 eV from measured ones on average, but both in gaps of over 3.5 eV were 0.8 too high; formation energies were 0.5 eV off for Schottky and Frenkel pairs, nearly all in halides, and a like calculation of neutral oxygen vacancies was 0.8 eV off."}, "notes": ["Charges from +3 to −1 were calculated, in a supercell of 48 atoms whose images lie 11.8 Å apart. There, at one mean-value k-point, away from Γ, VASP relaxed 28 defect structures with PBEsol, and then, with r²SCAN+rVV10, the best at each charge that the defect held. A relaxation stops, often at its first step in the second functional, once it is predicted to gain under 4 meV more in the first or 8 meV in the second, and that gain is counted. One that runs out of steps may have up to 50 meV left. The size correction (after Kumagai and Oba) uses a static permittivity of 10.3 to 10.4 by axis.", "Only the nearest neighbours are listed, so longer bonds may be left out.", "The remaining notes are on the crystal's structure and ground state.", "Without spin–orbit coupling, a narrow gap in r²SCAN+rVV10 of a compound of Sb, Te, Hg or Tl can be too wide as well as too narrow.", "With spin–orbit coupling a gap in r²SCAN+rVV10 is usually too narrow, so it needn't be nearer the real one than the gap without."], "caution": "Some of these results are doubtful; see the notes after them.", "structure": {"cell": {"a": 4.47, "c": 6.284}, "sites": [["Cd", "2g", 0, 0.5, 0.2679], ["Te", "1a", 0, 0, 0], ["Se", "1c", 0.5, 0.5, 0.5]], "relaxed_in": "r²SCAN+rVV10", "starting_structure": "a calculated one from the Materials Project"}, "values": {"host_band_gap_eV": 1.35, "stable_charges": [1, 0], "further_charges_may_be_stable": true, "transition_levels": [{"charges": "+1/0", "above_valence_band_eV": 0.91, "below_conduction_band_eV": 0.44}], "formation_energy_with_fermi_level_at_valence_band_top_eV": {"+3": 1.18, "+2": 0.55, "+1": 0.28, "0": 1.19}, "formation_energy_with_fermi_level_in_mid_gap_eV": 0.96, "growth_for_these_energies": {"favours_the_defect": "most", "chemical_potentials_from_elements_at_0_K_eV": {"V": -0.68, "Cd": 0.0}, "in_equilibrium_with": ["the phases into which the crystal would decompose, in its place", "solid CdSe from the Materials Project", "solid VSe from the Materials Project"]}, "unpaired_electrons": {"+1": 2, "0": 3}, "capture_of_a_carrier": {"charge_before": 0, "captures": "hole", "zero_phonon_line_eV": 0.91, "relaxation_energy_eV": 0.29, "mean_phonon_energy_meV": 18, "huang_rhys_factor": 15.9, "classical_barrier_to_nonradiative_capture_eV": 0.34, "emission_peak_if_radiative_eV": 0.63, "emission_width_at_300_K_eV": 0.29}}, "ground_state": {"method": "r²SCAN+rVV10", "program": "our DFT code", "energy_above_hull_meV_per_atom": 15, "magnetic_order": "none"}, "notes_on_the_results": {"notes": ["Aligned by the mean electrostatic potential, HSE06's valence-band top lies 0.23 eV below r²SCAN+rVV10's, and its conduction-band bottom 0.22 eV above r²SCAN+rVV10's, whose gap is 0.90 eV with the supercell's settings. These values leave out spin–orbit coupling, which narrows the ground state's gap by 0.22 eV. Unless it is said below, a deep level stays put while those edges move, so its depth changes by that edge's shift.", "At a charge of +1, with two unpaired electrons and 89% of the atoms' spin on one V, it has 2 Se at 2.44 Å and 2 Te at 2.64 Å, where Cd had 2 Se at 2.67 Å and 2 Te at 2.80 Å. At a charge of 0, with three unpaired electrons and 92% of the atoms' spin on one V, it has 2 Se at 2.54 Å and 2 Te at 2.74 Å, where Cd had 2 Se at 2.67 Å and 2 Te at 2.80 Å.", "These energies put the crystal 15 meV per atom above its competing phases of other formulas, which is within the functional's error, so it is taken as level with them, which narrows the chemical potentials' range or fixes them.", "At a charge of 0 the defect can capture a hole from the valence-band top, which frees 0.91 eV. The atoms then move, by 3.7 amu^½ Å in mass-weighted distance, and give 0.29 eV to phonons, so the emission peaks at 0.63 eV. Of that relaxation, 0.08 eV is the correction for the cell's size, mostly for the ions' polarisation beyond it. The motion and its forces are only those within the cell. By the forces that set off that motion, the phonons' mean energy is 18 meV, and so the Huang–Rhys factor is 16. That makes the band 0.17 eV wide at half its height in the cold, and 0.29 eV at 300 K. The two states' parabolas cross 0.34 eV up, which is the classical barrier to capture without light. Any error in HSE06's gap passes into these energies. Stiff modes rule the phonons' mean energy, so the Huang–Rhys factor is a lower bound. This isn't the light of a transition within V's own d or f shells, which wasn't calculated. In our tests in GaN, this method's emission peaks were 0.15 to 0.9 eV too low.", "Where V has a partly filled d or f shell, its levels are less sure, since r²SCAN misplaces such a shell. At a charge of −1 a state with two unpaired electrons lay lowest in PBEsol, but had some of its charge in a band. So the one that was kept, with four unpaired electrons, may be an excited state, and that charge more stable than it seems.", "With the Fermi level at the valence-band top, the formation energy is 3.59 eV at a charge of −1. By these runs that charge is never stable, and in a larger cell the defect may not keep it."]}, "run_times": {"this_property": ["Our DFT code, r²SCAN single point, 2 runs (4 atoms): 7 s (72 k-points) and 9 s (294 k-points) on 4 vCPUs (AMD EPYC).", "Our DFT code, r²SCAN single point with band energies, 3 runs (4 atoms, 245 k-points): from 7 s (bands at 3 k-points) to 16 s (bands at 100 k-points) on 4 vCPUs (AMD EPYC), summing to 33 s.", "Our DFT code, HSE06 single point (4 atoms, 108 k-points): 19 s on 16 vCPUs (AMD EPYC).", "Our DFT code, r²SCAN DFPT Γ-point phonons, permittivity and Born charges with their ground state (4 atoms, 245 k-points, 1,296-point k-mesh for the density and further k-points of its own for the field's response): 25 s on 16 vCPUs (AMD EPYC).", "pydefect, finite-size charge corrections, 30 runs: 1 to 3 s each on 4 vCPUs, summing to 60 s.", "Its runs, timed or not, include those on the perfect crystal, and any on an element, but not those behind its hull of competing phases."]}}